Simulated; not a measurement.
{"formula": "RbTiVBr6", "space_group": "C2/c", "property": "magnetic ground state among collinear orders", "method": {"name": "r²SCAN+U+rVV10 (U = 1.4 eV on Ti and 1 eV on V)", "program": "dft", "known_error": "On oxides and halides with a U in our tests, it told rightly whether a magnet has a net moment or is an antiferromagnet in 158 of 184, missed measured ordered moments by 0.3 μB on average, and gave an order to 10 of 11 that really have none. Its competing phases and elements may have used any of our builds. Put on one zero, their energies agreed within 0.13 meV per atom in nine of ten, but about one magnetic run in fifty ended in another state."}, "notes": ["The moments are spins alone, and a site's is that within a sphere whose radius is about 0.4 of its atom's shortest bond.", "The crystal's structure is within 0.1 Å of space group P-31c.", "In our tests on five chlorides and bromides, the gap in r²SCAN with a U was up to 1.5 eV too narrow.", "With a U, an order of the d orbitals can distort a crystal far more than it really does."], "caution": "Some of these results are doubtful; see the notes after them.", "values": {"magnetic_order": "ferromagnetic", "kind_of_order_is_decided_in_this_method": false, "net_moment_μB_per_formula_unit": 4.0, "magnetisation_T": 0.16, "site_moments_μB": {"Ti": 0.92, "V": 2.57}, "list_of_orders": [{"order": "spins opposed in none of the Ti–V pairs at 3.89 Å, all at 3.92 Å and all at 7.56 Å", "energy_meV_per_magnetic_atom": -0.2}, {"order": "spins opposed in none of the Ti–V pairs at 3.89 Å, all at 3.92 Å and half at 7.56 Å", "energy_meV_per_magnetic_atom": -0.2}, {"order": "spins opposed in none of the Ti–V pairs at 3.89 Å, all at 3.92 Å and none at 7.56 Å", "energy_meV_per_magnetic_atom": -0.2}, {"order": "parallel spins", "energy_meV_per_magnetic_atom": 0}, {"order": "spins opposed in all of the Ti–V pairs at 3.89 Å, all at 3.92 Å and none at 7.56 Å", "energy_meV_per_magnetic_atom": 7.3}]}, "structure": {"cell": {"a": 6.762, "b": 11.699, "c": 15.13, "beta": 90.14}, "sites": [["Rb", "4a", 0, 0, 0], ["Ti", "4e", 0, 0.3331, 0.25], ["V", "4e", 0, 0.6685, 0.25], ["Br", "8f", 0.1352, 0.4985, 0.3481], ["Br", "8f", 0.1788, 0.1845, 0.3483], ["Br", "8f", 0.1868, 0.1823, 0.85]], "relaxed_in": "r²SCAN+U+rVV10 (U = 1.4 eV on Ti and 1 eV on V)", "starting_structure": "a calculated one from the Alexandria database"}, "ground_state": {"method": "r²SCAN+U+rVV10", "program": "dft", "energy_above_hull_meV_per_atom": 40}, "notes_on_the_results": {"notes": ["By their coarse meshes of k-points, the list's energies can be several meV off.", "The crystal's relaxation began in space group P-31c with 18 atoms in the primitive cell, and didn't keep that symmetry.", "The magnetic order is undecided, since the lowest states are too close to rank with confidence. One of them has opposed spins and no net moment, and the values are for another.", "No state is clearly lower than this one, of those found from 21 collinear starts. The list's distances and energies, per Ti or V atom, are from rougher runs with fewer k-points, on the structure relaxed from parallel spins. With the full k-points, and relaxed only where that promised a gain, the best other state lies 0.2 meV per Ti or V atom lower. That is so slight that parallel spins are shown by convention. The gap depends on the order: in r²SCAN+U+rVV10 and on the same k-points, another state, with opposed spins and no net moment, has a gap that is 0.06 eV wider. The list leaves out further states, from 0.0 up.", "The electrons with a U may settle in several states, and this is the lowest that a search found in this cell. The orbitals with a U have less symmetry than the starting structure, and the atoms were free to follow."]}}